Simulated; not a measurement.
{"step": "H2* + Cl* → HCl* + H*", "covered_by": "Cl*, 14 in the cell, or 9.6 a nm²", "face": "θ-CuAl₂(001)", "about": "Part of a network of reactions for the thermal atomic layer deposition of CuAl2 on itself. The slab was cut from the crystal at rev-vdW-DF2's lattice (a = 6.044, c = 4.870 Å), and is 7.1 Å thick, with its lowest 55% of atoms held and Al outermost. In rev-vdW-DF2 it had the lowest surface energy of 29 endings of 9 low-index faces that aren't polar, each in its smallest cell, at chemical potentials midway between those of the film's equilibria with its two neighbouring solids. In rev-vdW-DF2's tests of this slab with Cl, CO and an adatom, a finer k-mesh than the energies' moved an energy of adsorption by up to 0.07 eV (5.8%), a wider cell (where the site was the same) by 0.02 eV (1.8%), and more held layers by 0.10 eV (8.0%), where the percentages are of those energies' mean size. The film is taken to be this form of the crystal, though it may grow in another, or be amorphous.", "method": "Plane-wave PAW DFT in our DFT code. rev-vdW-DF2 made the structures and vibrations, from starts that learned potentials proposed, and r²SCAN+rVV10, optB88-vdW and RPBE are single points on those structures. optB88-vdW is close kin to rev-vdW-DF2, so their agreement shows little. RPBE has no dispersion, so it binds large fragments too weakly, to the slab and to each other. A star marks what is adsorbed. Energies are electronic, with no zero-point energy unless they say so. PET-MAD ran with D3 dispersion. The slab is Al64Cu24, with its lowest 48 atoms held, in a cell of 1.46 nm² by 22.5 Å, with a dipole correction. Its k-mesh is 3×3 for structures and 3×3 for energies, which are extrapolated from a Gaussian smearing of 0.2 eV. Each energy had a search for lower electronic states. rev-vdW-DF2's also tested for a magnet, and the other methods have spin only where it found one. In a bond or a structure the slab's atoms are marked (s) and the layer's (l), and z is from the slab's highest atom under the layer alone. Atoms count as bonded within 1.22 times the sum of their covalent radii plus 0.1 Å, and hollows of different stacking aren't told apart. Wavenumbers are with the slab held still, so by the reduced mass the stretch of a bond to one of its atoms is too low, by up to about half where that atom is much the lighter. The layer is held still too, so the stretch of a heavy atom's bond to one of its light atoms can be several times too low. The layer's copies are spectators, and whatever the equation names is added to them. Every structure has that same count, which stay whole on the slab but are arranged anew, and its energy is taken against the layer alone, as its own search arranged it, which needn't be the lowest way. What is added can squeeze the spectators into the rest of a small cell, which can cost more than on a wide face at this coverage. Only a metal atom that is added, bare or in a complex, may bond to spectators, and not if one of its ligands is their like. Any other bond to one counts as another species, and so as another step. Whether such a layer would form, or last at a process's temperature, isn't tested here. Each reactant and product is at its lowest found, in a cell of its own with the whole layer. But H2* was sought by landing the free molecule, so a lower form may lie behind a barrier. A path may pass through such a form, and the values still count from the given one.", "the_layer_alone_in_rev-vdW-DF2": {"copies_by_their_bonds": {"Cl to 2 Al": 8, "Cl to 1 Al": 5, "Cl to 3 Al": 1}, "it_rebuilds_the_face": "It moves atoms of the slab by up to about 1.7 Å."}, "search": "The learned potential PET-MAD began 18 scans and 40 guesses with the bonds half made, tried tops in 112 further arrangements of the spectators, and refined the lowest. DFT tried 2 of its lowest paths, and a lower one may exist. Moves between sites, of the spectators too, are taken to be faster than the step.", "known_errors": ["Against 15 barriers of small molecules on Ru, Rh, Ir and NiAl, derived from measurements (three are those of functionals that match molecular beams, one of them RPBE), the mean absolute error was 0.41 eV (46% of the mean size) in rev-vdW-DF2, 0.50 (55%) in r²SCAN+rVV10, 0.35 (39%) in optB88-vdW and 0.16 (18%) in RPBE. On average rev-vdW-DF2 put the 7 from the gas 0.56 eV (77%) too low, the 5 splittings on the surface 0.29 eV (31%) too low and the 3 recombinations 0.28 eV (22%) too high. In rev-vdW-DF2, 29 differences between them of over 0.2 eV (0.87 on average) were 58% off, and 86% had the right sign. So rev-vdW-DF2 missed our pass mark (0.2 eV and 25%, with differences under 50% off and 85% right in sign). RPBE met it. Trends between faces are barely tested. No measured case had a halogen, a precursor or a large ligand, or was on Mo or a silicide.", "That check is of clean faces. Among spectators only two values were checked, water's binding among O on Ru and CO's barrier to burning among O on Rh (with 0.44 of a layer, against the measured 0.5), and the mean absolute error was 0.18 eV (20% of the mean size) in rev-vdW-DF2, 0.33 (37%) in r²SCAN+rVV10, 0.18 (21%) in optB88-vdW and 0.27 (30%) in RPBE. These are too few for a pass.", "A lower arrangement may exist. A fragment that is no step's reactant has seldom had such a start.", "Of 161 random states and tops on covered faces, a search twice as long from another seed found one lower by over 0.1 eV for 29 (18%), by 1.12 eV at most, and only a higher one for 25. It found one for 1 of the 2 that had none.", "In 14 random cases with no spin in the narrower cells, VASP's r²SCAN+rVV10 gave the saddles' heights over their two ends within 0.008 eV of this program's on average (1.0% of their mean size), and 0.04 eV at worst."], "outcome": "The top is a saddle that was converged on DFT's forces, with a negative curvature along its mode. DFT relaxations from its two sides gave the structures before and after it. Those could stop at 0.05 eV/Å, so either may be a shelf and no true minimum.", "top_above_the_reactants_eV": {"covered": {"rev-vdW-DF2": 1.44, "r²SCAN+rVV10": 1.38, "optB88-vdW": 1.65, "RPBE": 1.74, "range": "0.36 eV, 23% of their mean size (0.27 eV without RPBE)"}, "clean": {"rev-vdW-DF2": 1.44, "r²SCAN+rVV10": 1.33, "optB88-vdW": 1.56, "RPBE": 1.59}}, "top_above_the_products_eV": {"covered": {"rev-vdW-DF2": 0.87, "r²SCAN+rVV10": 0.78, "optB88-vdW": 0.92, "RPBE": 1.22, "range": "0.44 eV, 46% of their mean size (0.14 eV without RPBE)"}}, "reaction_energy_eV": {"covered": {"rev-vdW-DF2": 0.58, "r²SCAN+rVV10": 0.6, "optB88-vdW": 0.73, "RPBE": 0.52, "range": "0.21 eV, 35% of their mean size (0.15 eV without RPBE)", "signs": "agree"}}, "rise_of_the_top_from_the_clean_face_eV": {"r²SCAN+rVV10": 0.43, "optB88-vdW": 0.37, "RPBE": 0.97, "signs": "agree"}, "rates": {"about": "By transition-state theory, at kT/h over the highest in free energy of the top and the two sides, with no tunnelling, diffusion or count of equivalent paths. Where two fragments meet, a constant is per site, and is to be multiplied by both coverages. The adsorbate's atoms vibrate harmonically on a rigid slab, with imaginary modes and those under 50 cm⁻¹ raised to that, which understates the entropy of what is loosely bound. They leave out the layer's own vibrations and the entropy of its arrangements.", "°C": [200, 300, 400], "forward": {"rev-vdW-DF2_zero_point_change_to_the_top_eV": 0.02, "rev-vdW-DF2_prefactor_over_the_top_at_300_°C_per_s": "1.4e+10", "log10_rate_constant_per_s": {"rev-vdW-DF2": [-5.3, -2.7, -1.0], "r²SCAN+rVV10": [-4.6, -2.2, -0.5], "optB88-vdW": [-7.5, -4.5, -2.5], "RPBE": [-8.4, -5.3, -3.1], "range": [3.8, 3.1, 2.6], "range_without_RPBE": [2.9, 2.3, 2.0]}}, "backward": {"rev-vdW-DF2_zero_point_change_to_the_top_eV": -0.03, "rev-vdW-DF2_prefactor_over_the_top_at_300_°C_per_s": "2.8e+11", "log10_rate_constant_per_s": {"rev-vdW-DF2": [2.6, 4.1, 5.2], "r²SCAN+rVV10": [3.5, 4.9, 5.9], "optB88-vdW": [2.0, 3.6, 4.8], "RPBE": [-1.1, 1.0, 2.6], "range": [4.6, 3.9, 3.3], "range_without_RPBE": [1.5, 1.3, 1.1]}}}, "in_rev-vdW-DF2": {"apart": {"H2*": "it lies clear of the slab", "Cl*": "Cl to 1 Al", "HCl*": "it lies clear of the slab", "H*": "H to 3 Al"}, "along_the_path": {"before": {"eV_against_the_top_on_the_structures_mesh": -0.12, "parting_H1–H2_Å": 0.8, "forming_H2–Cl3_Å": 2.22, "bonded": "Cl to 1 Al"}, "top": {"eV_against_the_top_on_the_structures_mesh": 0.0, "parting_H1–H2_Å": 1.02, "forming_H2–Cl3_Å": 1.55, "bonded": "H to 1 Al; Cl to 1 Al"}, "after": {"eV_against_the_top_on_the_structures_mesh": -0.61, "parting_H1–H2_Å": 2.44, "forming_H2–Cl3_Å": 1.42, "bonded": "H to 2 Al; Cl to 1 Al"}}, "at_the_top": {"bonds_to_the_slab_Å": {"H1–Al(s)": [1.77], "Cl3–Al(s)": [2.31]}, "own_bonds_Å": {"H2–Cl3": 1.55}, "bader_charge_e": -0.9, "bader_charges_e": {"H1": -0.62, "H2": 0.29, "Cl3": -0.57}, "work_function_eV": {"the_layer_alone": 5.3, "with_it": 5.37}, "wavenumbers_cm-1": "110i 150 168 464 629 745 1032 1277 1414", "to_the_nearest_spectators_Å": ["H1–Cl(l) 2.65", "Cl3–Cl(l) 3.18", "Cl3–Cl(l) 3.23"], "structure_Å": "H1 0.00 0.00 -0.41; H2 0.55 0.39 0.35; Cl3 1.56 1.28 1.13; Al(s) 0.98 -1.31 -1.10; Al(s) 1.92 1.85 -1.08; Cl(l) -1.26 -1.80 1.07; Cl(l) 0.89 4.38 1.28; Cl(l) 2.12 -1.88 0.74"}}, "doubts": ["Some of these results are doubtful; see the notes after them."], "notes_on_the_results": {"doubts": ["H2*, with the layer, moves an atom of the slab by about 1.88 Å, so it doesn't simply lie on the face as that was cut.", "Cl*, with the layer, moves an atom of the slab by about 1.88 Å, so it doesn't simply lie on the face as that was cut.", "In rev-vdW-DF2 1 of 5 starts of Cl* didn't stay as they were. The lowest of those moved an atom of the surface by 3.2 Å, 0.29 eV below the given state, which may be short-lived.", "HCl*, with the layer, moves an atom of the slab by about 1.95 Å, so it doesn't simply lie on the face as that was cut.", "H*, with the layer, moves an atom of the slab by about 1.78 Å, so it doesn't simply lie on the face as that was cut.", "The top, with the layer, moves an atom of the slab by about 2.11 Å, so it doesn't simply lie on the face as that was cut."]}, "run_times": ["a search for a fragment's layers with the learned potential PET-MAD (108 atoms): 1,717 s on 16 vCPUs (AMD EPYC).", "anneals by molecular dynamics, and relaxations with a learned potential, and not DFT (102 atoms): 121 s on one shared H100.", "relaxations with a learned potential, and not DFT (102 atoms): 2 s on one shared H100.", "rev-vdW-DF2 relaxation of a slab in our DFT code, 5 runs (102 atoms): 93 to 618 s each on 16 vCPUs (AMD EPYC, Intel Xeon).", "rev-vdW-DF2 single point on a slab in our DFT code, with a search for lower electronic states, 3 runs (102 to 105 atoms): 158 to 472 s each on 16 vCPUs (AMD EPYC, Intel Xeon).", "a search for a fragment's poses with the learned potential PET-MAD (90 atoms): 139 s on 16 vCPUs (AMD EPYC).", "a search for a step's saddles with the learned potential PET-MAD, 2 runs (91 to 105 atoms): 1,756 to 3,826 s each on 16 vCPUs (AMD EPYC, Intel Xeon).", "a search for a fragment's poses among spectators with the learned potential PET-MAD (104 atoms): 716 s on 16 vCPUs (Intel Xeon).", "rev-vdW-DF2 search for a saddle and its ends in our DFT code, with the learned potential PET-MAD choosing the steps (105 atoms): 1,109 s on 16 vCPUs (Intel Xeon).", "r²SCAN+rVV10 single point on a slab in our DFT code, with a search for lower electronic states, 2 runs (102 to 105 atoms): 160 to 179 s each on 16 vCPUs (AMD EPYC, Intel Xeon).", "optB88-vdW single point on a slab in our DFT code, with a search for lower electronic states, 2 runs (102 to 105 atoms): 49 to 58 s each on 16 vCPUs (AMD EPYC).", "RPBE single point on a slab in our DFT code, with a search for lower electronic states, 2 runs (102 to 105 atoms): 44 to 55 s each on 16 vCPUs (AMD EPYC).", "rev-vdW-DF2 force constants of an adsorbate by finite differences in our DFT code (105 atoms): 372 s on 16 vCPUs (AMD EPYC)."]}